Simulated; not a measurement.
{"formula": "RbMnNpBr6", "space_group": "P-31c", "property": "Bader charges", "method": {"name": "r²SCAN+U (U = 1.7 eV on Mn and 1 eV on Np), with Bader's analysis of the density", "program": "our DFT code", "known_error": "In our tests on over 100 crystals, our DFT code's and VASP's mean charges of an element differed by 0.01 e in the median, and by about 0.3 e at most, in perchlorates, where our DFT code's match a calculation with all the electrons."}, "notes": ["A Bader charge is not an oxidation state: in a salt it's usually smaller, and in an alloy it also counts how the atoms share the space.", "Our own script averages the atoms' charges, and gives any maximum of the density on a bond between two like atoms of a non-metal or metalloid to those atoms.", "The values leave out spin–orbit coupling.", "The remaining notes are on the crystal's structure and ground state.", "The ground state's moments on neptunium are the spins alone, without the orbital moments that spin–orbit coupling brings. The real moments on neptunium, and their order, may be quite different, or they may vanish.", "In our tests on five chlorides and bromides, the gap in r²SCAN with a U was up to 1.5 eV too narrow.", "With spin–orbit coupling a gap in r²SCAN+U is usually too narrow, so it needn't be nearer the real one than the gap without.", "r²SCAN+U can choose the wrong magnetic order, or give one to a crystal that really has none."], "caution": "The crystal's structure or ground state is in some doubt; see the notes after the results.", "values": {"mean_charges_e": {"Rb": 0.88, "Mn": 1.37, "Np": 2.01, "Br": -0.71}, "mean_basin_volumes_Å3": {"Rb": 30.5, "Mn": 12.5, "Np": 22.6, "Br": 42.2}}, "structure": {"cell": {"a": 7.325, "c": 14.896}, "sites": [["Rb", "2b", 0, 0, 0], ["Mn", "2c", "1/3", "2/3", 0.25], ["Np", "2d", "2/3", "1/3", 0.25], ["Br", "12i", 0.0209, 0.3793, 0.1433]], "relaxed_in": "r²SCAN+U (U = 1.7 eV on Mn and 1 eV on Np)", "starting_structure": "a calculated one from the Alexandria database"}, "ground_state": {"method": "r²SCAN+U", "program": "our DFT code", "energy_above_hull_meV_per_atom": 37, "magnetic_order": "antiferromagnetic", "kind_of_order_is_decided_in_this_method": false}, "notes_on_the_results": {"notes": ["The basins leave out 8% of the cell, where the density is under 0.001 electrons per bohr³.", "The remaining notes are on the crystal's structure and ground state.", "The magnetic order is undecided, since the lowest states are too close to rank with confidence."]}, "run_times": {"this_property": ["Our DFT code, r²SCAN+U single point with Bader charges (18 atoms, 75 k-points, spin-polarised): 42 s on 16 vCPUs (AMD EPYC)."]}}